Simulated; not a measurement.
{"formula": "Mg9Si5", "space_group": "P6_3/m", "property": "band gap", "method": {"name": "HSE06, without phonons or spin–orbit coupling, but for the values that name the coupling", "program": "dft"}, "notes": ["The change that spin–orbit coupling makes to the gap is from HSE06 made self-consistent with it."], "caution": "The crystal's structure or ground state is in some doubt; see the notes after the results.", "values": {"band_gap_eV": 0.17, "gap_type": "indirect", "valence_top_at": "Γ", "conduction_bottom_at": "M", "least_direct_gap_eV": 0.45, "least_direct_gap_at": "Γ", "band_gap_with_spin_orbit_eV": 0.17, "least_direct_gap_with_spin_orbit_eV": 0.47}, "structure": {"cell": {"a": 7.141, "c": 12.287}, "sites": [["Mg", "6h", 0.3459, 0.0719, 0.25], ["Mg", "12i", 0.0843, 0.679, 0.0831], ["Si", "2c", "1/3", "2/3", 0.25], ["Si", "4e", 0, 0, 0.1007], ["Si", "4f", "1/3", "2/3", 0.5871]], "relaxed_in": "r²SCAN", "starting_structure": "a calculated one from the Materials Project"}, "ground_state": {"method": "r²SCAN", "program": "dft", "energy_above_hull_meV_per_atom": 70, "band_gap_eV": 0.06, "magnetic_order": "none"}, "notes_on_the_results": {"notes": ["The remaining notes are on the crystal's structure and ground state.", "Learned potentials relaxed some other structures of this formula and put them higher, and DFT didn't calculate them, so one may still be lower."], "on_the_method": {"known_error": "In our tests on 27 semiconductors to which it gave under 1 eV, HSE06 missed the measured gap by 0.2 eV on average."}}, "run_times": {"this_property": ["HSE06 single point with band energies, 4 runs (28 atoms): from 1.9 min (18 k-points, bands at 3 k-points) to 4.5 min (48 k-points, bands at 4 k-points) on 16 vCPUs (AMD EPYC), summing to 12 min.", "r²SCAN+SOC single point with band energies (28 atoms, 32 k-points, with a search for the band edges): 17 min on 16 vCPUs (AMD EPYC).", "HSE06+SOC single point with band energies, 2 runs (28 atoms, 18 k-points): 9.9 min (bands at 1 k-point) and 16 min (bands at 3 k-points) on 16 vCPUs (AMD EPYC).", "Together these used 15 vCPU-hours."]}}